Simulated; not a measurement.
{"formula": "BiFeO3", "space_group": "R3c", "property": "surface energy and band edges", "of": {"face": "(1 0 -1 1)", "terminations": ["O, with Fe at 0.79 Å beneath it as cut", "O, with Bi at 0.30 Å beneath it as cut"]}, "method": {"name": "r²SCAN+U (U = 2.5 eV on Fe) on a slab, with HSE06 for the band edges that are marked so", "program": "dft", "known_error": "We haven't tested such a face's values against measurement."}, "notes": ["The slab was started in the crystal's magnetic order, and no other was tried at the face.", "The moments are sizes, for each element's outermost atoms, however deep those lie. Each is within a sphere whose radius is about 0.4 of its atom's shortest bond, so a change in that bond at the face changes the value by that alone.", "The cut parts a slightly buckled plane of atoms, and a face that ends in the whole plane can have very different values.", "The cut breaks 10.9 Bi–O (2.28 to 2.51 Å) and 10.9 Fe–O (1.96 to 2.11 Å) bonds per nm², for the two new faces together.", "The slab's two sides differ, so its energy and stress are their means, and any pair of numbers is in the order of the terminations.", "With a U, the d or f electrons at a face may have several states, and no other was sought.", "The slab is bare and stoichiometric. A learned potential (PET-OMat) chose its cut and starting positions, from which r²SCAN+U relaxed it, with its middle held. A reconstruction may have been missed.", "The values leave out spin–orbit coupling.", "The remaining notes are on the crystal's structure and ground state.", "In our tests on oxides, the gap in r²SCAN with a U missed measured ones by 0.5 eV on average, and was about as often too wide as too narrow.", "r²SCAN+U can choose the wrong magnetic order, or give one to a crystal that really has none."], "caution": "Some of these results are doubtful; see the notes after them.", "values": {"mean_surface_energy_J_per_m2": 1.09, "ionisation_energy_eV": null, "electron_affinity_eV": null, "mean_tensile_surface_stress_averaged_over_directions_N_per_m": 0.0, "outer_atoms_move_out_from_slab_middle_A": [{"O": -0.07}, {"O": -0.54}], "moment_within_spheres_of_topmost_atoms_μB": [{"Fe": 3.58}, {"Fe": 3.71}], "their_moment_within_spheres_in_the_crystal_μB": [{"Fe": 3.89}, {"Fe": 3.89}]}, "structure": {"cell": {"a": 5.586, "c": 13.906}, "sites": [["Bi", "6a", 0, 0, 0], ["Fe", "6a", 0, 0, 0.2207], ["O", "18b", 0.1094, 0.352, 0.2854]], "relaxed_in": "r²SCAN+U (U = 2.5 eV on Fe)", "starting_structure": "a measured one from the Crystallography Open Database", "slab": {"atoms": 50, "thickness_A": 22.8, "surface_cell": {"a": 5.59, "b": 5.65, "gamma": 119.6}}}, "ground_state": {"method": "r²SCAN+U", "program": "dft", "energy_above_hull_meV_per_atom": 4, "magnetic_order": "antiferromagnetic"}, "notes_on_the_results": {"notes": ["Once relaxed, the slab seems to have an electric field inside, which tilts its levels from one face to the other. So its levels are unreliable, and aren't given as values.", "Relaxing moves O atoms by up to 1.6 Å, so the values are of a face that has rearranged, and may no longer end as it was cut."]}, "run_times": {"this_property": ["The learned potential PET-OMat, first guess at the structure, which DFT may not use (10 atoms): 9 s on 4 vCPUs (AMD EPYC).", "The learned potential PET-OMat, screening and relaxations of candidate slabs, 5 runs (at most 96 atoms): from 46 s (1 face) to 4.1 min (13 faces) on 16 vCPUs (AMD EPYC), summing to 9.6 min.", "r²SCAN+U single point, 16 runs (spin-polarised): from 26 s (20 atoms, 81 k-points) to 10 min (80 atoms, 9 k-points, cell with vacuum) on 16 vCPUs, summing to 61 min.", "r²SCAN+U single point, 5 runs (10 atoms, spin-polarised): from 49 s (108 k-points) to 61 s (96 k-points) on 4 vCPUs (Intel Xeon), summing to 4.8 min.", "r²SCAN+U single point, 2 runs (spin-polarised, cell with vacuum): 20 min (50 atoms, 100 k-points) and 51 min (60 atoms, 70 k-points) on 32 vCPUs (AMD EPYC).", "r²SCAN+U relaxation in a fixed cell, 5 runs (spin-polarised, cell with vacuum): from 5.7 min (30 atoms, 9 k-points, 10 steps) to 43 min (80 atoms, 4 k-points, 20 steps) on 16 vCPUs, summing to 97 min.", "r²SCAN+U single point with band energies, 2 runs (spin-polarised, cell with vacuum): 6.5 min (50 atoms, 16 k-points, bands at 38 k-points) and 10 min (60 atoms, 12 k-points, bands at 29 k-points) on 16 vCPUs (AMD EPYC).", "r²SCAN+U single point with band energies (10 atoms, 4×4×4 k-mesh, bands at 1 k-point, spin-polarised): 18 s on 4 vCPUs (Intel Xeon).", "HSE06 single point with band energies (10 atoms, 4×4×4 k-mesh, bands at 4 k-points, spin-polarised): 47 s on 16 vCPUs (AMD EPYC 9R45).", "HSE06 single point, 2 runs (spin-polarised, cell with vacuum): 22 min (30 atoms, 9 k-points) and 28 min (40 atoms, 6 k-points) on 16 vCPUs (Intel Xeon).", "Together these used 101 vCPU-hours.", "These runs were for 6 cuts of its faces together."]}}